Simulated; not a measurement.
{"formula": "La2Ag3Zn4In", "space_group": "P-4m2", "property": "optical response and colour of a metal", "method": {"name": "r²SCAN", "program": "dft", "known_error": "In our tests on 21 metals, its reflectance near 633 nm missed the measured one by 4 percentage points in the median, but by 19 to 28 in copper, TiN and AuAl₂, and in an earlier test by 38 in VN."}, "notes": ["The spectrum is that of independent particles, without local fields or spin–orbit coupling. The free electrons' damping isn't calculated, but taken as 0.1 eV. The transitions between bands are smeared by 0.1 eV, and their lifetimes, which would smooth peaks and dips, are left out.", "A reflectance is a flat surface's at normal incidence, and the colour is that of its mirror reflection in daylight. They and ε are means over polarisations. The film is free-standing and has that mean ε, and the sunlight is AM1.5G. The sphere is far smaller than the wavelength, and a value for a range is a mean over photon energy.", "r²SCAN puts the filled d bands of Ag too high, so any transitions from them begin too low, in a true metal by some tenths of an eV. r²SCAN misplaces the f levels of La, so the transitions from or to them are unreliable.", "The lowest plasmon is taken as the first energy at which ε₁ rises through zero with an ε₂ under 2, or under 5 if that zero is sharp. The strongest peak of energy loss can lie far higher. Over 8 eV ε₁ often grazes zero, so the plasmon can be many eV wide, and another zero could have counted. Its energy hasn't been tested against measurement."], "structure": {"cell": {"a": 4.397, "c": 11.087}, "sites": [["La", "2g", 0, 0.5, 0.2569], ["Ag", "1a", 0, 0, 0], ["Ag", "2g", 0, 0.5, 0.6278], ["Zn", "1c", 0.5, 0.5, 0.5], ["Zn", "1d", 0, 0, 0.5], ["Zn", "2g", 0, 0.5, 0.8585], ["In", "1b", 0.5, 0.5, 0]], "relaxed_in": "r²SCAN", "starting_structure": "a calculated one from the Alexandria database"}, "values": {"unscreened_plasma_energy_of_free_electrons_eV": 4.34, "least_unscreened_plasma_energy_over_polarisations_eV": 3.06, "polarisation_of_plasmon_and_onset": "across c", "lowest_plasmon_eV": 11.11, "interband_onset_eV": null, "reflectance_percent": {"450 nm": 50, "550 nm": 60, "633 nm": 60, "650 nm": 60}, "permittivity_at_633_nm": {"ε1": -6.8, "ε2": 14}, "interband_ε2": {"0.5 eV": 115, "0.75 eV": 52, "1 eV": 35, "1.25 eV": 21, "1.5 eV": 15, "2 eV": 13, "3 eV": 7.5, "5 eV": 6.4}, "plasmonic_quality_−ε1/ε2_at_633_nm": 0.5, "colour_CIELAB": {"L*": 81, "a*": -2, "b*": 8, "C*": 8}, "sunlight_absorbed_by_an_opaque_piece_percent": 33, "daylight_through_a_10_nm_film_percent": 34, "width_of_hyperbolic_range_eV": 0.0, "absorption_of_a_small_sphere_in_water_um2_per_um3": {"400 to 700 nm": 27, "700 to 1350 nm": 5.0}, "mean_interband_ε2_from_800_to_2500_nm": 40}, "ground_state": {"method": "r²SCAN", "program": "dft", "energy_above_hull_meV_per_atom": 54, "magnetic_order": "none"}, "notes_on_the_results": {"notes": ["The free electrons' plasma energy is 4.34 eV (4.8 across c and 3.1 along c). The plasmon is given for light polarised across c, where the crystal conducts best. With the transitions between bands, the lowest plasmon lies at 11.11 eV, where that polarisation's ε₁ rises through zero and ε₂, with the free electrons' part, is 0.84.", "For light polarised across c, the ε₂ of the transitions between bands is already over 1 at 0.3 eV, the lowest energy that is looked at, so no onset is given. A clear window, in which it stays under 1 just above the plasmon, is looked for only where the plasmon lies under 5 eV.", "At 633 nm, depending on the polarisation, it reflects 61% across c and 56% along c, a contrast of 6 points by the unrounded values.", "The absorption of a small sphere of it in water has no strong, clear peak between 0.5 and 5 eV, but rises to 82 μm² per μm³ by 5 eV. The sphere's plasmon needs ε₁ near −3.5 and a small ε₂.", "From 3.29 eV to 3.74 eV, ε₁ is negative for one polarisation and positive for another. But to count as hyperbolic it has to be larger in size than ε₂ in both, and no such range is 0.05 eV wide. Within that stretch it comes nearest at 3.56 eV, where ε is −0.92 + 7.8i across c and 0.60 + 8.6i along c."]}, "run_times": {"this_property": ["r²SCAN single point with independent-particle optics (10 atoms, 294 k-points, 147-point k-mesh for the optics, 159 bands, k·p interpolation between the k-points): 89 s on 4 vCPUs (AMD EPYC)."]}}